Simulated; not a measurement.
{"formula": "Sn2P2Se6", "space_group": "P2_1/c", "property": "point defect", "of": {"defect": "As on Se's site", "site": ["Se", "4e", 0.2912, 0.6985, 0.9646]}, "method": {"name": "HSE06 supercell at one k-point, with the atoms held where r²SCAN+rVV10 left them after a search in PBEsol, and corrected for its size", "program": "VASP 6.6.1, with our DFT code for the band gap and the permittivities, and pydefect 0.10.1 for the correction"}, "notes": ["Only the nearest neighbours are listed, so longer bonds may be left out.", "The remaining notes are on the crystal's structure and ground state.", "The gap in r²SCAN+rVV10 is typically 20 to 30% too narrow, by our tests."], "caution": "Some of these results are doubtful; see the notes after them.", "structure": {"cell": {"a": 6.852, "b": 7.673, "c": 11.909, "beta": 124.36}, "sites": [["Sn", "4e", 0.2482, 0.128, 0.2891], ["P", "4e", 0.1224, 0.6062, 0.0673], ["Se", "4e", 0.1048, 0.1881, 0.9412], ["Se", "4e", 0.2912, 0.6985, 0.9646], ["Se", "4e", 0.3783, 0.0065, 0.7669]], "relaxed_in": "r²SCAN+rVV10", "starting_structure": "a measured one from the Crystallography Open Database"}, "values": {"host_band_gap_eV": 1.71, "stable_charges": null, "transition_levels": [{"charges": "+1/-1", "above_valence_band_eV": null, "below_conduction_band_eV": null}]}, "ground_state": {"method": "r²SCAN+rVV10", "program": "our DFT code", "energy_above_hull_meV_per_atom": 12, "magnetic_order": "none"}, "notes_on_the_results": {"notes": ["Charges from +1 to −1 were calculated, in a supercell of 60 atoms whose images lie 10.3 Å apart. There, at one mean-value k-point, away from Γ, VASP relaxed twelve defect structures with PBEsol, and then, with r²SCAN+rVV10, the best at each charge that the defect held. A relaxation stops, often at its first step in the second functional, once it is predicted to gain under 4 meV more in the first or 8 meV in the second, and that gain is counted. One that runs out of steps may have up to 50 meV left. The size correction (after Kumagai and Oba) uses a static permittivity of 29 to 60 by axis. Of three sites it is on the one that is lowest at a charge of −1, by 0.17 and 0.26 eV in PBEsol. Its other charges were started only there, and on another site its levels may differ.", "VASP then ran HSE06 on two of the defect's structures and on the perfect cell, with the atoms held. Those are the states that were stable in r²SCAN or might become so, and the hybrid hasn't tested any other charge. The valence-band top is the perfect cell's highest level, moved by r²SCAN's step from its k-point to the true top, and the gap of 1.7 eV is HSE06's by our DFT code. These values leave out spin–orbit coupling, which narrows the ground state's gap by 0.03 eV.", "As the Fermi level rises through the gap, the defect's charge seems to go from +1 to −1. (+1/−1) isn't settled: at a charge of 0, the search for a trapped hole found only one that has at most a quarter of its orbital on any one atom, and whose depth this method can't give. Such a carrier can still be a small polaron that one atom shares with its neighbours. By r²SCAN or r²SCAN+rVV10, with the self-interaction taken out, most that we examined had over two thirds of their orbital on seven atoms. Whatever that state's energy, the charges +1 and −1 cross 0.19 eV above the valence-band top and 1.53 eV below the conduction-band bottom, so the acceptor level is at least that deep. The charge of +1 may not be stable at all, since the state at a charge of 0 may lie lower.", "Counting from the valence-band top, the study from r²SCAN+rVV10's energies, in the same gap, has (+1/−1) unsettled at 0.17 eV.", "At a charge of −1, it has 1 P at 2.26 Å, where Se had 1 P at 2.22 Å. At a charge of +1, it has 1 Se at 2.31 Å and 1 P at 2.37 Å, where Se had 1 P at 2.22 Å, and lies 0.4 Å off the site, and one Se atom has moved 1.3 Å towards the defect's site.", "Another form of this crystal is 2 meV per atom lower, so this one may be unstable to a distortion that this supercell can't hold."], "on_the_method": {"known_error": "Only two deep acceptors' levels were checked, which were 0.06 and 0.13 eV deeper than measured."}}, "run_times": {"this_property": ["Our DFT code, r²SCAN single point (20 atoms, 24 k-points): 20 s on 4 vCPUs (AMD EPYC).", "Our DFT code, r²SCAN single point (20 atoms, 72 k-points): 13 s on 16 vCPUs (AMD EPYC).", "Our DFT code, r²SCAN single point with band energies, 3 runs (20 atoms, 24 k-points): from 14 s (bands at 44 k-points) to 22 s (bands at 71 k-points) on 16 vCPUs (AMD EPYC), summing to 52 s.", "Our DFT code, HSE06 single point with band energies (20 atoms, 36 k-points, bands at 6 k-points): 5.8 min on 32 vCPUs (AMD EPYC).", "Our DFT code, r²SCAN single point with band energies (20 atoms, 36 k-points, bands at 4 k-points): 24 s on 4 vCPUs (AMD EPYC).", "Our DFT code, r²SCAN DFPT Γ-point phonons, permittivity and Born charges with their ground state (20 atoms, 36 k-points, further k-points of its own for the field's response): 3.4 min on 16 vCPUs (AMD EPYC).", "Our DFT code, r²SCAN DFPT Γ-point phonons with their ground state (20 atoms, 120 k-points): 3.2 min on 16 vCPUs (AMD EPYC).", "pydefect, finite-size charge corrections, 33 runs: 2 to 5 s each on 4 vCPUs, summing to 1.8 min.", "Its runs, timed or not, include those on the perfect crystal, and the semilocal search for the defect's structures."]}}